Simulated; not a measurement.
{"formula": "Cu2CoGeS4", "space_group": "I-42m", "property": "band gap", "method": {"name": "HSE06, without phonons or spin–orbit coupling", "program": "dft", "known_error": "In our tests on 44 magnetic insulators of 3d metals, HSE06 missed the measured gap, mostly an edge of absorption, by 0.7 eV on average, and was usually too wide."}, "notes": ["Whether the gap is direct is judged in the zone of the magnetic cell, which is twice as large as the crystal's primitive cell and folds its bands.", "HSE06 can open a false gap in a magnetic chalcogenide, pnictide or intermetallic compound of V, Cr, Fe, Co or Ni that is really a metal, or make a real gap far too wide: in one of our tests three times the measured one.", "The remaining notes are on the crystal's structure and ground state.", "r²SCAN can choose the wrong magnetic order, or give one to a crystal that really has none."], "values": {"band_gap_eV": 1.89, "gap_type": "indirect", "least_direct_gap_eV": 1.93}, "structure": {"cell": {"a": 5.249, "c": 10.532}, "sites": [["Cu", "4d", 0, 0.5, 0.25], ["Co", "2a", 0, 0, 0], ["Ge", "2b", 0, 0, 0.5], ["S", "8i", 0.2475, 0.2475, 0.3745]], "relaxed_in": "r²SCAN", "starting_structure": "a measured one from the Crystallography Open Database"}, "ground_state": {"method": "r²SCAN", "program": "dft", "energy_above_hull_meV_per_atom": 0, "band_gap_eV": 0.68, "magnetic_order": "antiferromagnetic"}, "run_times": {"this_property": ["HSE06 single point with band energies (16 atoms, 30 k-points, bands at 5 k-points, spin-polarised): 7.8 min on 16 vCPUs (AMD EPYC)."]}}